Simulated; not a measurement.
{"material": "amorphous La₂Si₂O₇", "defect": "Hf in place of La", "method": "These results are calculated by density functional theory, in the hybrid HSE06 unless a key names another functional. The film is modelled by 6 periodic cells, with no surface, which were chosen from 8 for a low energy, a wide gap and few dangling bonds. First the learned potential PET-MAD-S 1.6 quenched them from the melt at about 70 K/ps, with springs to keep hot anions from pairing. r²SCAN then aged each by keeping whichever of over 100 local disturbances lowered it, and r²SCAN+rVV10 relaxed it to zero stress. Plain r²SCAN then relaxed its atoms once more. Each site is a random La atom of a cell. The film only relaxes about the defect, and isn't melted or annealed with it, so an impurity that was there during growth may be bonded otherwise. Our plane-wave PAW DFT code relaxed each charge at fixed volume and spin, first in r²SCAN (500 eV) from distorted starts and from the neighbouring charges' structures, and then in HSE06 (450 eV) from the best of those, at Γ. Spin–orbit coupling and zero-point motion are left out. Charged cells have Kumagai and Oba's correction, and vertical levels that of Gake et al., both in our own code, with the film's dielectric constants from perturbation theory in r²SCAN, at Γ in one to three of its cells.", "known_error": "In our tests, mostly on vacancies, H and main-group guests in oxides and nitrides, a site's thermodynamic level in HSE06 moved by 0.05 eV in VASP at the same structures (root mean square), by 0.2 in a cell four times as large, and by 0.2 with 60% more starts, which moved a mean of six sites by 0.1. Most hardly moved, and a few by 1 eV or more. Those starts moved HSE06's vertical levels by 0.4 eV, and formation energies in both HSE06 and r²SCAN by 0.2, apart from two sites in Si₃N₄. Where we compared them, HSE06's gaps of such cells lay from about 1.5 eV under measured ones (SiO₂ and AlN) to about 1 over (Nb₂O₅), so whether a level near an edge is in a real film's gap isn't settled.", "check_against_measurements": "In HSE06, eleven vertical levels in amorphous oxides were 0.9 eV from measured absorption, photoemission and detrapping energies (root mean square), which misses our bar of 0.6, though an absorption also has the attraction that these leave out. The error in a change was 1.2 eV, against 2.1 for predicting none. HSE06's thermodynamic levels in two silicate glasses failed against redox potentials in melts: under 80% of pairs were in order, and changes were worse than predicting none. A melt compensates each charge and these cells don't, and the errors follow the defect's charge, by about 1 eV for each unit.", "definitions": "A level is the Fermi level at which two relaxed charges are equal in energy, whatever barrier lies between them. A vertical level keeps the atoms of its first charge, and has no attraction between electron and hole. Each method's edges are its own highest filled and lowest empty levels of the same cell with nothing added. They can be tail states, and they and the film's own traps can lie on the miscoordinated atoms that a fast quench leaves. U is the level at which a charge gains an electron less that at which it loses one. It is given only at sites where every carrier is on or beside the defect, and the spin on the Hf changes in both steps with no bond between anions made or broken, so its mean needn't be the difference of the mean levels. A carrier counts as spread if under about half of it lies in a sphere of 15 atoms' volume. So small a cell can't hold a shallow, hydrogen-like state. A state with no unpaired electron is spin-restricted. Each method has its own state of each charge, which is the lowest that it found, except that one with a spread carrier has to be 0.7 eV lower to count, and one with a carrier trapped elsewhere 0.5 eV. Charges that weren't tried can be lower, as the film itself can trap further carriers. A bond is any contact within 0.45 Å of the covalent radii's sum that no third atom bridges at over 80°. Formation energies have the Fermi level at the method's own valence edge, and exchange atoms with hcp Hf and double hcp La. They leave out what the glass itself gained, where undoing the defect shows a gain. If the Hf held all the change, its formal valence would be the charge plus 3. An atom's spin or share is that in its Voronoi cell.", "charges_tried": ["+1", "0", "−1"], "site": "6 of 6", "place_angstrom": [10.85, 5.68, 9.47], "bonds_of_the_La_that_was_there_in_r2scan": "O at 2.31, O at 2.36, O at 2.44, O at 2.63, O at 2.63, O at 2.68, O at 2.71 Å", "the_host_cells_atoms_by_number_of_bonds_in_r2scan": {"La": {"6": 3, "7": 9, "8": 8}, "O": {"2": 5, "3": 45, "4": 20}, "Si": {"4": 20}}, "structure_before_relaxing_made_from_the_r2scan_host": {"lattice_angstrom": [[11.977, -0.311, 0.285], [-0.309, 11.547, -0.32], [0.277, -0.315, 11.584]], "positions_angstrom": {"La1": [6.48, 7.74, 9.42], "La2": [6.66, 2.02, 5.07], "La3": [6.73, 9.96, 1.28], "La4": [5.47, 8.17, 4.59], "La5": [9.79, 0.38, -0.18], "La6": [0.75, 9.2, 0.28], "La7": [9.28, 1.43, 8.03], "La8": [9.36, 7.27, 3.29], "La9": [0.95, -0.21, 9.03], "La10": [10.35, 4.17, 1.32], "La11": [0.18, 10.12, 3.99], "La12": [3.38, 5.8, 7.99], "La13": [4.55, 1.27, 8.06], "La14": [1.19, 6.81, 2.99], "La15": [9.71, 8.81, 7.21], "La16": [10.14, 1.26, 3.69], "La17": [2.3, 3.26, 2.92], "La18": [10.43, 4.46, 5.61], "La19": [4.13, 1.22, 0.53], "O20": [10.9, 0.72, 9.35], "O21": [4.3, 6.11, 5.93], "O22": [7.11, 6.42, 4.7], "O23": [6.88, 0.84, 7.22], "O24": [5.88, 3.31, 6.88], "O25": [1.76, 9.28, 9.64], "O26": [8.2, 0.31, 10.0], "O27": [4.76, 9.42, 2.6], "O28": [12.27, -0.19, 2.82], "O29": [6.24, 9.87, 10.7], "O30": [9.47, 3.77, 10.65], "O31": [1.03, 2.46, 6.84], "O32": [11.06, 7.54, 11.03], "O33": [10.6, 5.21, 3.43], "O34": [10.61, 9.65, 9.42], "O35": [6.36, 10.16, 8.28], "O36": [7.37, 7.7, 7.06], "O37": [9.0, 10.79, 2.36], "O38": [4.6, 4.47, 3.8], "O39": [3.07, 10.6, 7.9], "O40": [2.05, 1.42, 4.75], "O41": [12.03, 2.73, 4.66], "O42": [4.12, 8.09, 8.87], "O43": [1.0, 4.77, 1.53], "O44": [1.9, 1.77, 1.2], "O45": [6.54, 0.85, 1.4], "O46": [1.96, 8.95, 2.43], "O47": [4.11, 1.54, 3.18], "O48": [1.06, 5.03, 7.97], "O49": [8.48, 10.72, 6.93], "O50": [2.17, 5.01, 4.57], "O51": [11.52, 7.1, 7.72], "O52": [6.55, 3.22, 2.64], "O53": [7.26, 5.24, 10.86], "O54": [7.47, 9.0, 3.43], "O55": [11.27, 1.8, 1.48], "O56": [9.02, 2.71, 5.3], "O57": [3.42, 3.42, 8.47], "O58": [4.2, 3.59, 1.38], "O59": [4.5, 0.99, 5.71], "O60": [8.79, 9.69, -0.13], "O61": [8.8, 2.25, 1.72], "O62": [9.44, 6.7, 5.76], "O63": [9.03, 7.57, 9.39], "O64": [5.59, 0.6, 10.04], "O65": [7.43, 3.43, 8.99], "O66": [1.95, 6.67, 11.94], "O67": [12.51, -0.58, 11.76], "O68": [2.17, 8.09, 7.31], "O69": [0.2, 9.83, 6.65], "O70": [2.98, 1.52, 10.12], "O71": [0.68, 7.87, 5.06], "O72": [5.75, 5.52, 8.5], "O73": [10.85, 3.44, 7.93], "O74": [9.69, 9.52, 4.64], "O75": [3.6, 6.93, 3.56], "O76": [2.86, 10.77, 3.8], "O77": [0.92, 2.81, 9.33], "O78": [5.92, 5.64, 1.75], "O79": [5.99, 10.03, 5.71], "O80": [2.6, 4.29, 10.76], "O81": [3.07, 10.71, 0.98], "O82": [12.04, 4.78, 11.23], "O83": [7.89, 5.05, 6.98], "O84": [8.52, 6.01, 1.39], "O85": [11.41, 8.09, 2.69], "O86": [8.15, 0.09, 4.7], "O87": [11.52, 0.4, 5.7], "O88": [6.63, 7.78, 0.38], "O89": [7.19, 2.75, 11.6], "Si90": [0.62, 1.9, 5.38], "Si91": [2.9, 9.1, 8.48], "Si92": [7.22, 2.29, 1.43], "Si93": [6.64, 4.35, 7.83], "Si94": [7.87, 3.77, 10.53], "Si95": [0.68, 8.25, 6.63], "Si96": [6.78, -0.47, 9.98], "Si97": [7.84, 6.48, 6.12], "Si98": [3.25, 9.93, 2.38], "Si99": [8.46, 10.24, 3.81], "Si100": [5.3, 4.27, 2.32], "Si101": [7.05, 6.28, 0.76], "Si102": [0.5, 1.01, 1.19], "Si103": [1.53, 5.15, 11.66], "Si104": [9.93, 8.52, 10.4], "Si105": [0.46, 3.54, 7.94], "Si106": [3.66, 5.65, 4.53], "Si107": [6.85, 10.77, 6.81], "Si108": [3.55, 0.76, 4.46], "Si109": [2.51, 3.01, 9.75], "Hf110": [10.85, 5.68, 9.47]}}, "gap_in_hse06_ev": 5.77, "gap_in_r2scan_ev": 4.46, "levels": [{"charges": "+1/0", "above_valence_edge_in_hse06_ev": 4.54, "below_conduction_edge_in_hse06_ev": 1.23, "above_valence_edge_in_r2scan_ev": 3.62}, {"charges": "0/−1", "above_valence_edge_in_hse06_ev": 4.7, "below_conduction_edge_in_hse06_ev": 1.07, "above_valence_edge_in_r2scan_ev": 3.89}], "vertical_levels": [{"from_charge": "0", "to_charge": "+1", "above_valence_edge_in_hse06_ev": 2.11, "below_conduction_edge_in_hse06_ev": 3.66}, {"from_charge": "0", "to_charge": "−1", "above_valence_edge_in_hse06_ev": 5.62, "below_conduction_edge_in_hse06_ev": 0.14}, {"from_charge": "−1", "to_charge": "0", "above_valence_edge_in_hse06_ev": 1.87, "below_conduction_edge_in_hse06_ev": 3.9}], "u_by_charge_in_hse06_ev": {"0": 0.15}, "gained_by_the_glass_itself_in_r2scan_ev": 0.05, "states_in_hse06": [{"charge": "+1", "unpaired_electrons": 0, "lowest_of_the_charges_tried_at_fermi_levels": "below 4.54 eV", "formation_energy_in_r2scan_ev": -1.49, "correction_included_in_hse06_ev": 0.03, "bonds_of_the_added_Hf": "O at 1.88, O at 2.06, O at 2.10, O at 2.18, O at 2.23, O at 2.30 Å", "other_minima": [{"uncorrected_energy_over_this_in_hse06_ev": 0.19, "unpaired_electrons": 0}], "unpaired_electrons_tried_in_either_method": [0], "starts": {"HSE06": 2, "r²SCAN": 9}, "largest_force_ev_per_angstrom": 0.042, "relaxed_positions_of_atoms_that_moved_over_0.15_angstrom": {"La3": [6.18, 10.03, 1.4], "La4": [5.43, 8.08, 4.76], "La5": [9.6, -0.12, 0.18], "La6": [0.38, 9.06, 0.23], "La7": [9.06, 1.58, 7.82], "La9": [0.97, -0.41, 9.05], "O20": [11.19, 1.01, 8.61], "O24": [6.05, 3.26, 6.93], "O26": [8.5, 0.49, 9.91], "O27": [4.58, 9.32, 2.98], "O28": [12.04, -0.35, 2.71], "O29": [7.15, 10.02, 10.8], "O30": [9.69, 4.42, 10.4], "O32": [11.32, 7.18, 10.36], "O35": [6.58, 10.15, 8.39], "O37": [8.59, 10.88, 2.05], "O40": [2.2, 1.71, 4.7], "O44": [1.89, 1.56, 1.31], "O45": [6.65, 1.1, 1.23], "O46": [1.89, 9.14, 2.23], "O47": [4.35, 1.58, 3.28], "O48": [1.34, 5.44, 8.69], "O51": [11.53, 6.7, 7.6], "O52": [6.54, 3.38, 2.61], "O54": [7.32, 9.03, 3.35], "O56": [9.16, 2.58, 5.59], "O60": [9.7, 9.14, 0.19], "O61": [8.83, 2.39, 2.2], "O63": [8.91, 7.7, 9.37], "O64": [5.79, 0.48, 10.13], "O65": [7.6, 3.55, 9.02], "O69": [0.04, 9.59, 6.76], "O70": [3.16, 1.55, 10.18], "O73": [11.06, 3.61, 8.09], "O74": [9.65, 9.76, 4.27], "O76": [2.7, 10.94, 3.73], "O77": [1.02, 2.69, 9.43], "O78": [5.79, 5.75, 1.72], "O79": [5.93, 9.96, 5.85], "O80": [2.64, 4.2, 10.89], "O81": [3.74, 10.74, 1.11], "O84": [8.4, 6.12, 1.41], "O86": [7.98, 0.13, 4.54], "O87": [11.79, 0.31, 5.58], "O88": [6.49, 7.9, 0.39], "O89": [7.91, 3.03, 11.71], "Si92": [7.39, 2.48, 1.51], "Si94": [8.14, 4.1, 10.48], "Si95": [0.63, 8.06, 6.64], "Si96": [7.14, -0.39, 10.01], "Si99": [8.28, 10.31, 3.58], "Si101": [6.94, 6.41, 0.76], "Si104": [10.12, 8.27, 10.27], "Si105": [0.08, 2.67, 8.12], "Hf110": [11.5, 5.39, 9.35]}}, {"charge": "0", "unpaired_electrons": 1, "carriers": "on or beside the defect", "lowest_of_the_charges_tried_at_fermi_levels": "above 4.54 eV and below 4.70 eV", "formation_energy_in_r2scan_ev": 2.13, "bonds_of_the_added_Hf": "O at 1.96, O at 2.06, O at 2.08, O at 2.17 Å", "atoms_with_most_spin": [{"atom": "Hf110", "spin": 0.72}], "other_minima": [{"uncorrected_energy_over_this_in_hse06_ev": 1.2, "unpaired_electrons": 1}], "unpaired_electrons_tried_in_either_method": [1], "starts": {"HSE06": 2, "r²SCAN": 12}, "largest_force_ev_per_angstrom": 0.028, "relaxed_positions_of_atoms_that_moved_over_0.15_angstrom": {"La2": [6.37, 1.89, 5.0], "La4": [5.63, 8.0, 4.39], "La5": [9.81, 0.8, -0.4], "La6": [0.8, 9.39, 0.27], "La7": [8.84, 1.64, 7.7], "La8": [9.45, 7.01, 3.54], "La9": [1.02, -0.31, 8.88], "La11": [-0.12, 10.19, 3.76], "La14": [1.22, 6.89, 2.84], "La15": [9.58, 8.86, 7.29], "La16": [9.89, 1.4, 3.86], "La18": [11.6, 4.94, 6.0], "O20": [10.95, 1.04, 8.96], "O22": [7.34, 6.37, 4.81], "O23": [6.62, 0.66, 7.1], "O24": [5.8, 3.19, 7.01], "O28": [12.62, -0.52, 2.37], "O30": [9.42, 3.06, 10.81], "O31": [0.92, 1.91, 7.04], "O32": [11.12, 7.83, 10.84], "O33": [10.92, 5.17, 3.48], "O34": [10.57, 9.97, 9.35], "O36": [7.56, 7.5, 7.21], "O37": [9.77, 10.71, 2.93], "O40": [1.85, 1.24, 4.66], "O41": [12.07, 2.77, 4.93], "O43": [1.03, 4.81, 1.37], "O45": [6.48, 0.81, 1.53], "O47": [4.0, 1.64, 3.29], "O48": [0.93, 5.63, 7.94], "O49": [8.39, 10.82, 6.82], "O51": [11.57, 7.53, 7.91], "O53": [7.56, 5.07, 10.96], "O54": [7.71, 8.87, 3.17], "O55": [11.28, 1.77, 1.65], "O56": [8.55, 2.29, 5.51], "O57": [3.2, 3.52, 8.24], "O59": [4.25, 0.98, 5.78], "O60": [9.02, 10.11, 0.02], "O62": [9.64, 6.38, 6.0], "O63": [8.85, 8.08, 9.52], "O65": [7.34, 3.3, 9.09], "O67": [12.49, -0.25, 11.48], "O68": [2.22, 8.24, 7.2], "O69": [0.28, 9.97, 6.41], "O70": [2.99, 1.75, 10.07], "O71": [0.55, 7.62, 5.17], "O72": [5.67, 5.42, 8.63], "O73": [10.86, 3.27, 7.63], "O74": [9.52, 9.19, 4.9], "O77": [0.79, 2.99, 9.39], "O79": [6.07, 9.73, 5.68], "O80": [2.55, 4.5, 10.55], "O81": [3.23, 10.78, 0.94], "O82": [11.99, 5.0, 11.16], "O83": [7.78, 4.86, 7.08], "O84": [8.62, 5.88, 1.56], "O86": [7.95, -0.14, 4.33], "O87": [11.32, 0.37, 5.54], "O88": [6.83, 7.68, 0.38], "O89": [6.99, 2.65, 11.7], "Si90": [0.51, 1.75, 5.45], "Si93": [6.54, 4.26, 7.94], "Si94": [7.9, 3.51, 10.63], "Si95": [0.72, 8.41, 6.57], "Si97": [8.02, 6.26, 6.27], "Si99": [8.59, 10.08, 3.86], "Si101": [7.21, 6.19, 0.81], "Si103": [1.52, 5.29, 11.55], "Si104": [9.93, 8.88, 10.42], "Si105": [-0.15, 2.6, 8.13], "Si107": [6.77, 10.64, 6.76], "Si109": [2.4, 3.17, 9.59], "Hf110": [11.74, 6.24, 9.5]}}, {"charge": "−1", "unpaired_electrons": 0, "carriers": "on or beside the defect", "lowest_of_the_charges_tried_at_fermi_levels": "above 4.70 eV", "formation_energy_in_r2scan_ev": 6.02, "correction_included_in_hse06_ev": 0.14, "bonds_of_the_added_Hf": "O at 1.86, O at 2.01, O at 2.20, O at 2.20, O at 2.41, Si at 2.92 Å", "other_minima": [{"uncorrected_energy_over_this_in_hse06_ev": 0.67, "unpaired_electrons": 2, "carriers": "some trapped elsewhere in the film"}], "unpaired_electrons_tried_in_either_method": [0, 2], "starts": {"HSE06": 3, "r²SCAN": 23}, "largest_force_ev_per_angstrom": 0.034, "relaxed_positions_of_atoms_that_moved_over_0.15_angstrom": {"La2": [6.44, 1.79, 5.04], "La4": [5.61, 8.06, 4.39], "La5": [9.82, 0.84, -0.29], "La6": [0.7, 9.39, 0.4], "La7": [8.95, 1.49, 7.73], "La8": [9.45, 7.04, 3.43], "La9": [0.93, -0.42, 8.86], "La10": [10.55, 4.32, 1.16], "La11": [-0.1, 10.2, 3.86], "La12": [3.45, 5.85, 7.84], "La15": [9.63, 8.58, 7.31], "La16": [9.97, 1.49, 3.88], "La18": [11.46, 5.1, 6.43], "O20": [11.07, 1.02, 9.12], "O21": [4.42, 6.19, 5.8], "O22": [7.27, 6.4, 4.68], "O23": [6.7, 0.63, 7.16], "O24": [5.79, 3.12, 7.01], "O25": [1.54, 8.77, 9.47], "O28": [12.62, -0.48, 2.46], "O30": [9.47, 3.07, 10.77], "O31": [0.95, 1.94, 7.13], "O32": [11.02, 7.91, 10.9], "O33": [10.91, 5.26, 3.17], "O34": [10.54, 9.92, 9.33], "O36": [7.52, 7.44, 7.15], "O37": [9.8, 10.79, 2.99], "O39": [2.97, 10.59, 8.35], "O40": [1.9, 1.47, 4.74], "O41": [12.01, 2.91, 5.07], "O43": [1.13, 4.86, 1.26], "O47": [4.06, 1.68, 3.37], "O48": [1.11, 5.8, 7.89], "O51": [10.44, 6.25, 8.36], "O53": [7.57, 5.08, 10.88], "O54": [7.73, 8.94, 3.16], "O55": [11.33, 1.8, 1.63], "O56": [8.61, 2.25, 5.58], "O57": [3.22, 3.52, 8.21], "O59": [4.27, 0.9, 5.85], "O60": [8.97, 10.18, 0.06], "O62": [9.55, 6.4, 5.8], "O63": [8.69, 8.23, 9.57], "O66": [2.07, 6.9, 11.99], "O67": [12.55, -0.33, 11.53], "O68": [2.4, 8.34, 7.02], "O69": [0.34, 10.0, 6.42], "O70": [3.15, 1.91, 10.16], "O71": [0.51, 7.7, 5.15], "O72": [5.74, 5.38, 8.58], "O73": [10.87, 3.23, 7.8], "O74": [9.54, 9.21, 4.92], "O77": [0.88, 3.07, 9.49], "O79": [6.05, 9.75, 5.72], "O80": [2.69, 4.68, 10.48], "O82": [12.16, 5.28, 11.05], "O83": [7.75, 4.82, 6.9], "O84": [8.64, 5.91, 1.45], "O86": [7.97, -0.11, 4.39], "O87": [11.38, 0.46, 5.58], "O88": [6.78, 7.68, 0.36], "O89": [7.06, 2.66, 11.67], "Si90": [0.52, 1.89, 5.53], "Si94": [7.95, 3.52, 10.57], "Si95": [0.75, 8.4, 6.63], "Si97": [7.95, 6.24, 6.14], "Si99": [8.62, 10.13, 3.9], "Si101": [7.22, 6.19, 0.74], "Si103": [1.64, 5.45, 11.5], "Si104": [9.83, 8.93, 10.45], "Si105": [-0.07, 2.61, 8.27], "Si107": [6.81, 10.59, 6.83], "Si108": [3.4, 0.81, 4.53], "Si109": [2.5, 3.28, 9.63], "Hf110": [11.96, 6.67, 9.35]}}]}